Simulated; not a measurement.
{"formula": "TmP5", "space_group": "P2_1/m", "property": "infrared spectrum", "method": {"name": "r²SCAN, from the harmonic vibrations at Γ and the Born charges", "program": "our DFT code", "known_error": "In our tests of r²SCAN on 200 measured infrared and Raman lines of 41 crystals, half of the frequencies were within 1.6% and nine in ten within 7%, soft ones worst, but no intensity was compared with a measurement; none of those tests used our PAW files with 4f in the core."}, "notes": ["By symmetry, the optical modes are 10Ag + 8Bg, seen in Raman spectra alone; and 7Au + 8Bu, seen in infrared spectra alone.", "Only a few kinds of bond are examined in naming a mode's motion, so it may also stretch others.", "The lines are at their harmonic, transverse frequencies. Stability away from Γ wasn't calculated. Intensities are areas, averaged over directions and for a mole of the formula as it's written. A relative one has the largest as 100, and is null where symmetry forbids the line. Brackets give the direction of the field that is absorbed. Only the main shares of the kinetic energy are given.", "The remaining notes are on the crystal's structure and ground state.", "Tm is calculated as trivalent, with its 4f electrons held in the core, so their moment and levels are left out. Its PAW file is pslibrary's, regenerated with an added f projector that was set by agreement with VASP.", "Tm's empty 4f level may really lie below the conduction band, and narrow the gap."], "caution": "Some of these results are doubtful; see the notes after them.", "structure": {"cell": {"a": 4.926, "b": 9.335, "c": 5.314, "beta": 102.45}, "sites": [["Tm", "2e", 0.0014, 0.25, 0.3474], ["P", "2e", 0.275, 0.25, 0.8916], ["P", "4f", 0.285, 0.5286, 0.4041], ["P", "4f", 0.3841, 0.5929, 0.0437]], "relaxed_in": "r²SCAN", "starting_structure": "a calculated one from the Materials Project"}, "values": {"infrared_active_lines": 15, "strongest_line_cm-1": 481, "its_intensity_km_per_mol": 171, "total_intensity_km_per_mol": 627, "highest_polar_longitudinal_frequency_cm-1": 487, "lines": [{"frequency_cm-1": 79, "symmetry": "Ag", "relative_intensity": null, "raman_active": true, "kinetic_energy": "Tm 97%"}, {"frequency_cm-1": 90, "symmetry": "Ag", "relative_intensity": null, "raman_active": true, "kinetic_energy": "Tm 85%, P 15%"}, {"frequency_cm-1": 116, "symmetry": "Au (∥ b)", "relative_intensity": 2, "raman_active": false, "kinetic_energy": "P 100%"}, {"frequency_cm-1": 117, "symmetry": "Bg", "relative_intensity": null, "raman_active": true, "kinetic_energy": "Tm 98%"}, {"frequency_cm-1": 127, "symmetry": "Bu (⊥ b)", "relative_intensity": 53, "raman_active": false, "kinetic_energy": "P 54%, Tm 46%"}, {"frequency_cm-1": 132, "symmetry": "Au (∥ b)", "relative_intensity": 1, "raman_active": false, "kinetic_energy": "P 83%, Tm 17%"}, {"frequency_cm-1": 147, "symmetry": "Au (∥ b)", "relative_intensity": 5, "raman_active": false, "kinetic_energy": "P 82%, Tm 18%"}, {"frequency_cm-1": 149, "symmetry": "Bu (⊥ b)", "relative_intensity": 19, "raman_active": false, "kinetic_energy": "P 74%, Tm 26%"}, {"frequency_cm-1": 152, "symmetry": "Ag", "relative_intensity": null, "raman_active": true, "kinetic_energy": "P 97%"}, {"frequency_cm-1": 182, "symmetry": "Bu (⊥ b)", "relative_intensity": 16, "raman_active": false, "kinetic_energy": "P 80%, Tm 20%"}, {"frequency_cm-1": 205, "symmetry": "Bu (⊥ b)", "relative_intensity": 4, "raman_active": false, "kinetic_energy": "P 99%"}, {"frequency_cm-1": 210, "symmetry": "Bg", "relative_intensity": null, "raman_active": true, "kinetic_energy": "P 99%"}, {"frequency_cm-1": 220, "symmetry": "Au (∥ b)", "relative_intensity": 1, "raman_active": false, "kinetic_energy": "P 100%"}, {"frequency_cm-1": 222, "symmetry": "Ag", "relative_intensity": null, "raman_active": true, "kinetic_energy": "P 89%"}, {"frequency_cm-1": 224, "symmetry": "Au (∥ b)", "relative_intensity": 88, "raman_active": false, "kinetic_energy": "P 88%"}, {"frequency_cm-1": 258, "symmetry": "Bg", "relative_intensity": null, "raman_active": true, "kinetic_energy": "P 100%"}, {"frequency_cm-1": 261, "symmetry": "Bu (⊥ b)", "relative_intensity": 2, "raman_active": false, "kinetic_energy": "P 100%"}, {"frequency_cm-1": 275, "symmetry": "Ag", "relative_intensity": null, "raman_active": true, "kinetic_energy": "P 98%"}, {"frequency_cm-1": 276, "symmetry": "Bu (⊥ b)", "relative_intensity": 22, "raman_active": false, "kinetic_energy": "P 98%"}, {"frequency_cm-1": 294, "symmetry": "Bg", "relative_intensity": null, "raman_active": true, "kinetic_energy": "P 100%"}, {"frequency_cm-1": 303, "symmetry": "Ag", "relative_intensity": null, "raman_active": true, "kinetic_energy": "P 99%"}, {"frequency_cm-1": 407, "symmetry": "Bg", "relative_intensity": null, "raman_active": true, "kinetic_energy": "P 100%", "motion": "stretches P–P"}, {"frequency_cm-1": 426, "symmetry": "Au (∥ b)", "relative_intensity": 43, "raman_active": false, "kinetic_energy": "P 100%", "motion": "stretches P–P"}, {"frequency_cm-1": 439, "symmetry": "Bu (⊥ b)", "relative_intensity": 3, "raman_active": false, "kinetic_energy": "P 100%", "motion": "stretches P–P"}, {"frequency_cm-1": 441, "symmetry": "Bg", "relative_intensity": null, "raman_active": true, "kinetic_energy": "P 100%", "motion": "stretches P–P"}, {"frequency_cm-1": 444, "symmetry": "Ag", "relative_intensity": null, "raman_active": true, "kinetic_energy": "P 100%", "motion": "stretches P–P"}, {"frequency_cm-1": 447, "symmetry": "Ag", "relative_intensity": null, "raman_active": true, "kinetic_energy": "P 100%", "motion": "stretches P–P"}, {"frequency_cm-1": 469, "symmetry": "Bg", "relative_intensity": null, "raman_active": true, "kinetic_energy": "P 100%", "motion": "stretches P–P"}, {"frequency_cm-1": 475, "symmetry": "Au (∥ b)", "relative_intensity": 6, "raman_active": false, "kinetic_energy": "P 100%", "motion": "stretches P–P"}, {"frequency_cm-1": 480, "symmetry": "Ag", "relative_intensity": null, "raman_active": true, "kinetic_energy": "P 100%", "motion": "stretches P–P"}, {"frequency_cm-1": 481, "symmetry": "Bu (⊥ b)", "relative_intensity": 100, "raman_active": false, "kinetic_energy": "P 100%", "motion": "stretches P–P"}, {"frequency_cm-1": 486, "symmetry": "Bg", "relative_intensity": null, "raman_active": true, "kinetic_energy": "P 100%", "motion": "stretches P–P"}, {"frequency_cm-1": 509, "symmetry": "Ag", "relative_intensity": null, "raman_active": true, "kinetic_energy": "P 100%", "motion": "stretches P–P"}]}, "ground_state": {"method": "r²SCAN", "program": "our DFT code", "energy_above_hull_meV_per_atom": 0, "magnetic_order_without_4f_moments": "none"}, "notes_on_the_results": {"notes": ["The second strongest line, at 224 cm⁻¹, is 88% as strong as the strongest, so a small error could make them change places.", "The Born charges, as means over directions and each element's atoms, are 2.62 for Tm and −0.52 for P. A line's dipole needn't follow from the mean Born charges, since their principal values run from 2.09 to 3.16 for Tm and from −1.47 to 0.99 for P.", "The remaining notes are on the crystal's structure and ground state.", "In r²SCAN, a gap as narrow as this crystal's is often half the real one, or less."]}, "run_times": {"this_property": ["Our DFT code, r²SCAN DFPT Γ-point phonons, permittivity and Born charges with their ground state (12 atoms, 108 k-points, 192-point k-mesh for the field's response in a reduced basis, 1,320-point k-mesh for the sum of the electric susceptibility): 6.4 min on 16 vCPUs (Intel Xeon)."]}}